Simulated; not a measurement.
{"formula": "Bi2ZnB2O7", "space_group": "Pba2", "property": "the gap and the moments in a hybrid functional", "method": {"name": "a hybrid functional, starting from the crystal as relaxed in r²SCAN", "program": "dft", "settings": {"hybrid": "r2SCANh"}, "run_in": "r²SCANh", "as_run": ["The DFT code calculated the crystal as relaxed in r²SCAN, with no atom moved, in r²SCANh, which has 10% exact exchange at every range, with the rest of exchange and correlation from r²SCAN."], "in_general": "Bands and any moments are made self-consistent in the hybrid from the ground state's magnetic order, with atoms held and without spin–orbit coupling. The less a crystal screens, the more exact exchange it needs. In our tests against 125 nonmagnetic solids' measured gaps, HSE06 was mostly nearer where PBE0 gave under 5 eV, which averaged 0.5 too wide. PBE0 was nearer above. Beyond 6.5 eV both fell short. The DFT code gives the levels and the moments, and our own scripts find the band edges among them.", "caveats": ["Spin–orbit coupling, which is left out, may narrow this gap. In our tests on 266 insulators with bismuth, pooled over methods from PBE and r²SCAN to hybrids and G₀W₀, it took 0.45 eV off the gap in the median, and up to 1.7."]}, "notes": ["The DFT code calculated the crystal as relaxed in r²SCAN, with no atom moved, in r²SCANh, which has 10% exact exchange at every range, with the rest of exchange and correlation from r²SCAN."], "values": {"band_gap_by_r²SCANh_in_eV": 3.64}, "structure": {"cell": {"a": 10.831, "b": 11.009, "c": 4.903}, "sites": [["Bi", "4c", 0.0155, 0.1873, 0.0023], ["Bi", "4c", 0.1801, 0.5326, 0], ["Zn", "4c", 0.2411, 0.2597, 0.5111], ["B", "4c", 0.015, 0.6271, 0.4575], ["B", "4c", 0.1159, 0.9802, 0.4974], ["O", "2a", 0, 0, 0.622], ["O", "2b", 0, 0.5, 0.3675], ["O", "4c", 0.0212, 0.6411, 0.7533], ["O", "4c", 0.0861, 0.2981, 0.3336], ["O", "4c", 0.1306, 0.672, 0.3158], ["O", "4c", 0.1346, 0.0234, 0.2424], ["O", "4c", 0.198, 0.9158, 0.6453], ["O", "4c", 0.2, 0.175, 0.8443]], "relaxed_in": "r²SCAN", "starting_structure": "a measured one from the Crystallography Open Database"}, "notes_on_the_results": {"notes": ["Band gap (r²SCANh): 3.64 eV, indirect, from Γ to the zone-boundary point k = (0, 0, 0.5). The least direct gap is 3.86 eV, at the zone-boundary point k = (0, 0, 0.5). Spin–orbit coupling, which is left out, may narrow this gap. In our tests on 266 insulators with bismuth, pooled over methods from PBE and r²SCAN to hybrids and G₀W₀, it took 0.45 eV off the gap in the median, and up to 1.7. r²SCAN's own gap is 2.96 eV, and its least direct gap is 3.15 eV. Here k is in the reciprocal axes of the conventional cell."]}, "run_times": {"this_calculation": ["r²SCANh single point with band energies (48 atoms, 20 k-points, bands at 6 k-points): 4.5 min on 32 vCPUs (AMD EPYC)."]}}